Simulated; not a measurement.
{"formula": "Ag3GeTe4", "space_group": "I-42m", "property": "Bader charges", "method": {"name": "r²SCAN+rVV10, with Bader's analysis of the density", "program": "our DFT code", "known_error": "In our tests on over 100 crystals, our DFT code's and VASP's mean charges of an element differed by 0.01 e in the median, and by about 0.3 e at most, in perchlorates, where our DFT code's match a calculation with all the electrons."}, "notes": ["A Bader charge is not an oxidation state: in a salt it's usually smaller, and in an alloy it also counts how the atoms share the space.", "Our own script averages the atoms' charges, and gives any maximum of the density on a bond between two like atoms of a non-metal or metalloid to those atoms.", "Electrons between the atoms, as in an electride, count as an atom's unless the density has a maximum there.", "The values leave out spin–orbit coupling."], "values": {"mean_charges_e": {"Ag": 0.12, "Ge": 0.44, "Te": -0.2}, "mean_basin_volumes_Å3": {"Ag": 24.7, "Ge": 21.1, "Te": 37.2}}, "structure": {"cell": {"a": 6.226, "c": 12.598}, "sites": [["Ag", "2a", 0, 0, 0], ["Ag", "4d", 0, 0.5, 0.25], ["Ge", "2b", 0, 0, 0.5], ["Te", "8i", 0.2403, 0.2403, 0.3782]], "relaxed_in": "r²SCAN+rVV10", "starting_structure": "a calculated one from the Open Quantum Materials Database"}, "ground_state": {"method": "r²SCAN+rVV10", "program": "our DFT code", "energy_above_hull_meV_per_atom": 26, "magnetic_order": "none"}, "run_times": {"this_property": ["Our DFT code, r²SCAN+rVV10 single point with Bader charges (8 atoms, 392 k-points): 44 s on 4 vCPUs (AMD EPYC)."]}}